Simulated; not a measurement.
{"formula": "CaRuIn5", "space_group": "P4/mmm", "property": "electric field gradients and quadrupole couplings", "method": {"name": "r²SCAN", "program": "dft", "known_error": "In our tests on 74 crystals, 83 quadrupole couplings of various elements lay typically 10% from the measured ones, and within 25% four times in five, though small ones can be far off."}, "notes": ["The gradients are for atoms at rest. Vzz is the tensor's principal value of largest size. A coupling is the size of eQVzz/h, for the isotope's tabulated quadrupole moment Q (Stone, IAEA, INDC(NDS)-0833, 2021). A site's number counts its element's sites in the structure's order.", "Spin–orbit coupling is left out, which can move the gradients at and beside In. In our tests it moved some heavy elements' by next to nothing, and Bi's in Bi₂Se₃ by over half."], "caution": "Some of these results are doubtful; see the notes after them.", "values": {"sites": {"Ca": {"Vzz_1e21_V_per_m2": -0.06, "asymmetry": 0.0, "isotope": "43Ca", "quadrupole_coupling_size_MHz": 0.056, "highest_NQR_line_MHz": 0.012}, "Ru": {"Vzz_1e21_V_per_m2": null}, "In1": {"Vzz_1e21_V_per_m2": 5.94, "asymmetry": 0.0, "Vzz_axis": "along c", "isotope": "115In", "quadrupole_coupling_size_MHz": 111, "highest_NQR_line_MHz": 18.5}, "In2": {"Vzz_1e21_V_per_m2": 17.5, "asymmetry": 0.83, "Vzz_axis": "at right angles to c", "isotope": "115In", "quadrupole_coupling_size_MHz": 327, "highest_NQR_line_MHz": 51.4}}}, "structure": {"cell": {"a": 4.66, "c": 7.509}, "sites": [["Ca", "1a", 0, 0, 0], ["Ru", "1b", 0, 0, 0.5], ["In", "1c", 0.5, 0.5, 0], ["In", "4i", 0, 0.5, 0.3037]], "relaxed_in": "r²SCAN", "starting_structure": "a calculated one from the Alexandria database"}, "ground_state": {"method": "r²SCAN", "program": "dft", "energy_above_hull_meV_per_atom": 79, "magnetic_order": "none"}, "notes_on_the_results": {"notes": ["In 10²¹ V/m², Vzz comes out as +0.57 (asymmetry 0.00) at Ru. That isn't given as a value, since it changes much with the k-points.", "By Löwdin's projections, In1's p orbital along the axis of Vzz holds 0.65 electrons, and the two across it 0.75 each on average; In2's p orbital along the axis of Vzz holds 0.51 electrons, and the two across it 0.71 each on average. These counts move charge from anions to cations, so they compare only between sites with like neighbours, and to about 0.03 electron. In our tests such counts followed large changes of a gradient, but not always those of about 10%.", "At Ca, a coarser mesh of k-points may change the gradient by up to a quarter, or by 0.04 × 10²¹ V/m² where it is small.", "Where the asymmetry is near 1, Vzz's sign and axis say little."]}, "run_times": {"this_property": ["r²SCAN single point with electric field gradients (7 atoms, 2,366 k-points): 12 s on 16 vCPUs (AMD EPYC).", "r²SCAN single point with electric field gradients (7 atoms, 1,210 k-points): 20 s on 4 vCPUs (AMD EPYC).", "r²SCAN single point (7 atoms, 576 k-points): 22 s on 4 vCPUs (AMD EPYC).", "Together these used 6.0 vCPU-minutes."]}}